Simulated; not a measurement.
{"formula": "HgS", "space_group": "P4_2/mnm", "property": "Bader charges", "method": {"name": "r²SCAN+rVV10, with Bader's analysis of the density", "program": "our DFT code", "known_error": "In our tests on over 100 crystals, our DFT code's and VASP's mean charges of an element differed by 0.01 e in the median, and by about 0.3 e at most, in perchlorates, where our DFT code's match a calculation with all the electrons."}, "notes": ["A Bader charge is not an oxidation state: in a salt it's usually smaller, and in an alloy it also counts how the atoms share the space.", "Our own script averages the atoms' charges, and gives any maximum of the density on a bond between two like atoms of a non-metal or metalloid to those atoms.", "Electrons between the atoms, as in an electride, count as an atom's unless the density has a maximum there.", "The values leave out spin–orbit coupling."], "caution": "The crystal's structure or ground state is in some doubt; see the notes after the results.", "values": {"mean_charges_e": {"Hg": 0.6, "S": -0.6}, "mean_basin_volumes_Å3": {"Hg": 26.4, "S": 27.3}}, "structure": {"cell": {"a": 7.131, "c": 4.223}, "sites": [["Hg", "4f", 0.1873, 0.1873, 0], ["S", "4g", 0.1803, 0.8197, 0]], "relaxed_in": "r²SCAN+rVV10", "starting_structure": "a calculated one from the Alexandria database"}, "ground_state": {"method": "r²SCAN+rVV10", "program": "our DFT code", "energy_above_hull_meV_per_atom": 83, "magnetic_order": "none"}, "notes_on_the_results": {"notes": ["The remaining notes are on the crystal's structure and ground state.", "The crystal lies 83 meV per atom above another structure of this formula, a measured one (COD 9012082) in space group P3_221.", "The ground state's bands, in r²SCAN+rVV10, touch or overlap only slightly, and that functional can close a real gap."]}, "run_times": {"this_property": ["Our DFT code, r²SCAN+rVV10 single point with Bader charges (8 atoms, 400 k-points): 16 s on 4 vCPUs (AMD EPYC)."]}}